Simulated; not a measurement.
{"formula": "BaAg5", "space_group": "F-43m", "property": "relaxed structure and formation energy", "method": {"name": "r²SCAN", "program": "dft", "known_error": "On alloys and other crystals with few anions or none in our tests, it missed measured formation enthalpies by 0.05 eV per atom and volumes by 1.5% on average. Its competing phases and elements may have used any of our builds. Put on one zero, their energies agreed within 0.13 meV per atom in nine of ten, but about one magnetic run in fifty ended in another state."}, "notes": ["A learned potential took the relaxation's first steps, and DFT finished it. No distortion of lower symmetry was looked for, except any that an order of spins or orbitals brings, so the crystal may be unstable against one.", "The hull is built from a list of measured and predicted phases of these elements, in the same method. Most of those were relaxed by a learned potential and then loosely by DFT, which in a few left the potential's cell as it was.", "In our tests the cohesive energies of 22 transition metals missed by 0.4 eV per atom on average, and a compound carries its elements' errors in proportion.", "The states at the Fermi level are averaged over about 0.1 eV.", "A label such as Ag1 counts that element's sites, in the structure's order.", "The formation energy is relative to bcc Ba and fcc Ag."], "values": {"formation_energy_eV_per_atom": -0.1, "energy_above_hull_meV_per_atom": 64, "cohesive_energy_eV_per_atom": 2.83, "band_gap_eV": 0.0, "states_at_fermi_level_per_eV_per_atom": 0.66, "unenhanced_sommerfeld_coefficient_mJ_per_K2_per_mol_of_atoms": 1.55, "density_g_per_cm3": 8.54, "volume_Å3_per_atom": 21.92, "magnetic_order": "none", "dimensions_of_bonding": 3, "is_polar": false, "nearest_neighbours_Å": {"Ag–Ag": 2.83, "Ba–Ag": 3.35}, "neighbours": {"Ba": "16 Ag (12 at 3.35 and 4 at 3.50 Å)", "Ag1": "12 Ag at 3.34 Å and 4 Ba at 3.50 Å", "Ag2": "9 Ag (3 at 2.83, 3 at 2.88 and 3 at 3.34 Å) and 3 Ba at 3.35 Å [icosahedron]"}, "lowest_mixture_of_other_formulas": [{"formula": "Ba2Ag17", "space_group": "R-3m", "share_of_atoms": 0.731, "formation_energy_eV_per_atom": -0.104, "structure_is_from": "Alexandria"}, {"formula": "BaAg2", "space_group": "P6/mmm", "share_of_atoms": 0.269, "formation_energy_eV_per_atom": -0.291, "structure_is_from": "the Materials Project"}], "energy_above_that_mixture_meV_per_atom": 54}, "measured": ["Measured on BaAg5 (P6/mmm): volume 21.94 Å³/atom (diffraction).", "Measured on BaAg5 (P6/mmm): volume 22.42 Å³/atom (diffraction)."], "structure": {"cell": {"a": 8.072}, "sites": [["Ba", "4a", 0, 0, 0], ["Ag", "4c", 0.25, 0.25, 0.25], ["Ag", "16e", 0.6238, 0.6238, 0.6238]], "relaxed_in": "r²SCAN", "before_relaxation": {"source": "a calculated one from the Alexandria database", "space_group": "F-43m", "cell": {"a": 8.18}, "sites": [["Ba", "4a", 0, 0, 0], ["Ag", "4c", 0.25, 0.25, 0.25], ["Ag", "16e", 0.6239, 0.6239, 0.6239]]}}, "notes_on_the_results": {"notes": ["The crystal lies 64 meV per atom above another structure of this formula, a measured one (COD 1509908) in space group P6/mmm. That structure has a formation energy of −0.164 eV per atom and 22.7 Å³ per atom, and is listed with 6 atoms in its primitive cell. On its own mesh of k-points, that structure's gap is zero in r²SCAN.", "The BaAg₂ in the mixture lies 7 meV per atom below a measured form, which is in space group Imma (COD 2009180).", "No lower state came from starting with parallel spins. The first, coarse run had moments, which died in the relaxation."]}, "run_times": {"relaxation_and_ground_state": ["The learned potential PET-MAD, first guess at the structure, which DFT may not use (6 atoms): 10 s on 4 vCPUs (Intel Xeon).", "r²SCAN single point, 5 runs (6 atoms): from 9 s (6×6×6 k-mesh, light settings) to 17 s (9×9×9 k-mesh) on 4 vCPUs (Intel Xeon), summing to 60 s.", "r²SCAN relaxation, 2 runs (6 atoms, 7×7×7 k-mesh, spin-polarised, 4 steps): 19 to 28 s each on 4 vCPUs (Intel Xeon).", "r²SCAN single point with band energies (6 atoms, 7×7×7 k-mesh, bands at 72 k-points): 22 s on 4 vCPUs (Intel Xeon).", "Together these used 9.3 vCPU-minutes."]}}